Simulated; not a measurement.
{"formula": "NiAu4", "space_group": "C2/m", "property": "relaxed structure and formation energy", "method": {"name": "r²SCAN", "program": "dft", "known_error": "On magnetic metals in our tests, it missed measured formation enthalpies by 0.08 eV per atom and volumes by 2% on average. Its competing phases and elements may have used any of our builds. Put on one zero, their energies agreed within 0.13 meV per atom in nine of ten, but about one magnetic run in fifty ended in another state."}, "notes": ["The hull is built from a list of measured and predicted phases of these elements, in the same method. Most of those were relaxed by a learned potential and then loosely by DFT, which in a few left the potential's cell as it was.", "In our tests the cohesive energies of 22 transition metals missed by 0.4 eV per atom on average, and a compound carries its elements' errors in proportion.", "The states at the Fermi level are averaged over about 0.1 eV.", "A label such as Au1 counts that element's sites, in the structure's order.", "The formation energy is relative to ferromagnetic fcc Ni and fcc Au."], "caution": "Some of these results are doubtful; see the notes after them.", "values": {"formation_energy_eV_per_atom": 0.061, "energy_above_hull_meV_per_atom": 61, "cohesive_energy_eV_per_atom": 3.61, "band_gap_eV": 0.0, "states_at_fermi_level_per_eV_per_atom": 0.39, "unenhanced_sommerfeld_coefficient_mJ_per_K2_per_mol_of_atoms": 0.93, "density_g_per_cm3": 17.28, "volume_Å3_per_atom": 16.27, "magnetic_order": "antiferromagnetic", "kind_of_order_is_decided_in_this_method": true, "net_moment_μB_per_formula_unit": 0.0, "dimensions_of_bonding": 3, "is_polar": false, "nearest_neighbours_Å": {"Ni–Au": 2.62}, "neighbours": {"Ni": "8 Au (4 at 2.62 and 4 at 2.64 Å) and 2 Ni at 2.84 Å", "Au1": "2 Ni at 2.64 Å and 10 Au at 2.84 to 3.16 Å", "Au2": "2 Ni at 2.62 Å and 10 Au at 2.84 to 3.16 Å"}, "lowest_mixture_of_other_formulas": [{"formula": "Au", "share_of_atoms": 0.8}, {"formula": "Ni", "share_of_atoms": 0.2}], "energy_above_that_mixture_meV_per_atom": 61}, "structure": {"cell": {"a": 10.641, "b": 2.837, "c": 7.534, "beta": 134.33}, "sites": [["Ni", "2a", 0, 0, 0], ["Au", "4i", 0.2191, 0, 0.804], ["Au", "4i", 0.4149, 0, 0.636]], "relaxed_in": "r²SCAN", "before_relaxation": {"source": "a guess, made by putting other elements into another crystal's structure, and relaxing or resizing it with learned potentials", "space_group": "I4/m", "cell": {"a": 6.419, "c": 3.932}, "sites": [["Ni", "2a", 0, 0, 0], ["Au", "8h", 0.2069, 0.3988, 0]]}}, "notes_on_the_results": {"notes": ["A learned potential took the first steps in at least one of the crystal's relaxations, and DFT finished the one that gave this structure. No distortion of lower symmetry was looked for, except any that an order of spins or orbitals brings, so the crystal may be unstable against one.", "The crystal's relaxation began in space group I4/m with 5 atoms in the primitive cell, and didn't keep that symmetry.", "Another structure of this formula, one built by analogy with a form of MnAu₄, in space group I4/m, lies 19 meV per atom above the crystal.", "Only some starts reach its moments, and DFT often gives such a metal moments that the real one lacks, so this one's may not be real.", "Its bands and formation energy have no values with spin–orbit coupling, since the further runs for that didn't find the crystal's magnetic state again. Those runs have no gap, with the coupling or without it."]}, "run_times": {"relaxation_and_ground_state": ["The learned potential PET-OMat, first guess at the structure, which DFT may not use (5 atoms): 8 s on 4 vCPUs (AMD EPYC).", "r²SCAN single point, 8 runs: from 7 s (5 atoms, 384 k-points, light settings) to 31 s (10 atoms, 192 k-points, spin-polarised, light settings) on 4 vCPUs (Intel Xeon), summing to 1.9 min.", "r²SCAN single point, 5 runs (spin-polarised): from 18 s (10 atoms, 192 k-points, light settings) to 2.2 min (10 atoms, 720 k-points) on 16 vCPUs (Intel Xeon), summing to 4.4 min.", "r²SCAN relaxation, 2 runs (5 atoms, 500 k-points): 17 s (7 steps) and 22 s (9 steps) on 4 vCPUs (Intel Xeon).", "r²SCAN relaxation, 4 runs: from 11 s (5 atoms, 1,440 k-points, 6 steps) to 8.2 min (10 atoms, 720 k-points, spin-polarised, 33 steps) on 16 vCPUs, summing to 16 min.", "r²SCAN single point (5 atoms, 384 k-points, spin-polarised, light settings): 23 s on 4 vCPUs (Intel Xeon).", "r²SCAN relaxation, 12 runs: from 9 s (5 atoms, 180 k-points, 4 steps) to 8.4 min (5 atoms, 1,176 k-points, spin-polarised, 7 steps) on 4 vCPUs (Intel Xeon), summing to 33 min.", "r²SCAN relaxation, 9 runs (10 atoms): from 52 s (640 k-points, spin-polarised, 5 steps) to 8.3 min (560 k-points, spin-polarised, 11 steps) on 16 vCPUs (Intel Xeon), summing to 26 min.", "r²SCAN single point, 26 runs: from 8 s (5 atoms, 384 k-points, light settings) to 10 min (10 atoms, 640 k-points, spin-polarised) on 4 vCPUs (Intel Xeon), summing to 44 min.", "r²SCAN single point with band energies (10 atoms, 640 k-points, bands at 386 k-points, spin-polarised): 2.5 min on 4 vCPUs (Intel Xeon).", "r²SCAN single point with density of states, 2 runs (10 atoms, 108 k-points, 864-point k-mesh for the density of states, spin-polarised): 43 to 87 s each on 4 vCPUs (Intel Xeon).", "r²SCAN+SOC single point with density of states (10 atoms, 108 k-points, 864-point k-mesh for the density of states): 7.2 min on 16 vCPUs (Intel Xeon).", "Together these used 20 vCPU-hours."]}}